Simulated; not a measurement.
{"formula": "La6Ir3Ag", "space_group": "P2_1/m", "property": "plasma frequency and Fermi velocity", "method": {"name": "r²SCAN", "program": "The DFT code and BoltzTraP2 26.3.1", "known_error": "In our tests on 28 metals, its plasma frequencies missed the measured ones by 13% in the median and were mostly too high, most of all in the magnets Fe and FeSn, at 1.7 and 2.6 times the measured."}, "notes": ["BoltzTraP2 interpolated the bands from 5392 irreducible k-points. The sums over the Fermi surface are at 300 K, without spin–orbit coupling. The plasma frequency is Drude's, unscreened. All electrons are taken to have one mean free path λ, which isn't calculated. Correlations that make electrons heavier are left out."], "structure": {"cell": {"a": 12.237, "b": 4.281, "c": 12.289, "beta": 109.62}, "sites": [["La", "2e", 0.0454, 0.25, 0.372], ["La", "2e", 0.2386, 0.25, 0.7895], ["La", "2e", 0.411, 0.25, 0.5703], ["La", "2e", 0.447, 0.25, 0.1054], ["La", "2e", 0.7359, 0.25, 0.7329], ["La", "2e", 0.9042, 0.25, 0.0485], ["Ir", "2e", 0.4217, 0.25, 0.3394], ["Ir", "2e", 0.669, 0.25, 0.0481], ["Ir", "2e", 0.997, 0.25, 0.7973], ["Ag", "2e", 0.7994, 0.25, 0.4359]], "relaxed_in": "r²SCAN", "starting_structure": "a calculated one from the Alexandria database"}, "values": {"plasma_frequency_eV": 1.87, "rms_fermi_velocity_1e5_m_per_s": 2.52, "resistivity_times_mean_free_path_1e-16_ohm_m2": 38.3, "lowest_plasma_frequency_eV": 1.58, "highest_plasma_frequency_eV": 2.18, "resistivity_times_mean_free_path_along_best_axis_1e-16_ohm_m2": 29.8, "resistivity_times_mean_free_path_along_worst_axis_1e-16_ohm_m2": 51.6}, "ground_state": {"method": "r²SCAN", "program": "dft", "energy_above_hull_meV_per_atom": 8, "magnetic_order": "none"}, "notes_on_the_results": {"notes": ["The plasma frequency is 2.18 eV along b, 1.79 at 13° from a and 1.58 at 13° from the normal to the ab plane, with a root mean square of 1.87. On their own k-mesh, these sums have 0.64 states per eV and atom at the Fermi level.", "The resistivity times λ is 29.8 × 10⁻¹⁶ Ω m² along b, 39.5 at 16° from a and 51.6 at 16° from the normal to the ab plane, with a harmonic mean of 38.3."]}, "run_times": {"this_property": ["r²SCAN single point with band energies, 19 runs (20 atoms, 84 k-points): from 37 s (bands at 44 k-points) to 5.4 min (bands at 771 k-points) on 16 vCPUs, summing to 44 min.", "BoltzTraP2, band interpolation and Boltzmann transport, 5 runs (20 atoms, 10 bands): from 3 s (44 irreducible k-points) to 25 s (1,909 irreducible k-points) on 4 vCPUs (AMD EPYC), summing to 40 s.", "BoltzTraP2, band interpolation and Boltzmann transport (20 atoms, 10 bands, 5,392 irreducible k-points): 70 s on 32 vCPUs (Intel Xeon).", "Together these used 12 vCPU-hours."]}}